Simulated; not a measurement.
{"formula": "Pb2ReF8", "space_group": "P-1", "property": "relaxed structure and formation energy", "method": {"name": "r²SCAN+rVV10", "program": "dft", "known_error": "On layered crystals in our tests, it missed measured formation enthalpies by 0.08 eV per atom and volumes by 1.9% on average; but in 131 F-rich crystals, r²SCAN+rVV10, mostly without a U, made every volume smaller than the measured one, by 6% on average. Its competing phases and elements may have used any of our builds. Put on one zero, their energies agreed within 0.13 meV per atom in nine of ten, but about one magnetic run in fifty ended in another state."}, "notes": ["The values with spin–orbit coupling rest on a further run, with no atom moved and the spins started along c. All the others leave it out. In our tests on four compounds of Pb, formation energies lay 0.12 eV per atom below measured enthalpies on average without the coupling, and 0.03 below with it.", "The hull is built from a list of measured and predicted phases of these elements, in the same method. Most of those were relaxed by a learned potential and then loosely by DFT, which in a few left the potential's cell as it was.", "In our tests the cohesive energies of 22 transition metals missed by 0.4 eV per atom on average, and a compound carries its elements' errors in proportion.", "Without spin–orbit coupling, which lowers free atoms of Tl, Pb, Bi and Po, the cohesive energy is too high.", "A label such as F1 counts that element's sites, in the structure's order.", "The formation energy is relative to fcc Pb, hcp Re and F₂ molecules.", "Our list of phases has no other structure of this formula, so none was compared.", "Its gap is called direct or indirect in the zone of the magnetic cell, which is twice as large as the crystal's primitive cell and folds its bands.", "Without a U, the gap in r²SCAN+rVV10 of a compound with moments on an open d shell can be several times too narrow.", "With spin–orbit coupling a gap in r²SCAN+rVV10 is usually too narrow, so it needn't be nearer the real one than the gap without.", "The magnetic orders were compared without spin–orbit coupling, which is strong on Re, and can change which is lowest.", "r²SCAN+rVV10 can choose the wrong magnetic order, or give one to a crystal that really has none."], "caution": "Some of these results are doubtful; see the notes after them.", "structure": {"cell": {"a": 4.697, "b": 5.022, "c": 7.258, "alpha": 108.32, "beta": 104.5, "gamma": 94.92}, "sites": [["Pb", "2i", 0.3213, 0.3367, 0.6573], ["Re", "1a", 0, 0, 0], ["F", "2i", 0.2359, -0.004, 0.2634], ["F", "2i", 0.2591, 0.8107, 0.8491], ["F", "2i", 0.2454, 0.6075, 0.4515], ["F", "2i", 0.2379, 0.366, 0.0391]], "relaxed_in": "r²SCAN+rVV10", "before_relaxation": {"source": "a calculated one from the Alexandria database", "space_group": "P-1", "cell": {"a": 4.867, "b": 6.395, "c": 6.983, "alpha": 110.96, "beta": 93.37, "gamma": 106.94}, "sites": [["Pb", "2i", 0.2343, 0.3975, 0.6668], ["Re", "1a", 0, 0, 0], ["F", "2i", 0.1199, 0.041, 0.2938], ["F", "2i", 0.2432, 0.8018, 0.8889], ["F", "2i", 0.2819, 0.596, 0.4398], ["F", "2i", 0.2916, 0.3031, 0.0216]]}}, "values": {"formation_energy_eV_per_atom": -2.506, "energy_above_hull_meV_per_atom": 0, "cohesive_energy_eV_per_atom": 4.44, "band_gap_eV": 2.55, "gap_is_direct": false, "least_direct_gap_eV": 2.59, "density_g_per_cm3": 8.07, "volume_Å3_per_atom": 14.07, "magnetic_order": "antiferromagnetic", "kind_of_order_is_decided_in_this_method": true, "net_moment_μB_per_formula_unit": 0.0, "formation_energy_with_spin_orbit_eV_per_atom": -2.433, "band_gap_with_spin_orbit_eV": 2.17, "dimensions_of_bonding": 2, "is_polar": false, "nearest_neighbours_Å": {"Re–F": 1.95, "Pb–F": 2.3}, "neighbours": {"Pb": "8 F at 2.30 to 2.86 Å [1 more F at 3.25 Å]", "Re": "6 F (2 at 1.95, 2 at 1.96 and 2 at 1.97 Å) [ReF₆ octahedron, angles 85 to 95°]", "F1": "1 Re at 1.96 Å and 2 Pb at 2.74 and 2.84 Å", "F2": "1 Re at 1.95 Å and 1 Pb at 2.44 Å (Re–F–Pb 141°)", "F3": "3 Pb (1 at 2.30, 1 at 2.39 and 1 at 2.65 Å)", "F4": "1 Re at 1.97 Å and 2 Pb at 2.55 and 2.86 Å"}, "shortest_distances_of_other_pairs_Å": {"Pb–Pb": 3.81, "Pb–Re": 3.93}, "lowest_mixture_of_other_formulas": [{"formula": "PbReF6", "space_group": "R-3", "share_of_atoms": 0.727, "formation_energy_eV_per_atom": -2.423, "structure_is_from": "Alexandria"}, {"formula": "PbF2", "space_group": "Pnma", "share_of_atoms": 0.273, "formation_energy_eV_per_atom": -2.591, "structure_is_from": "the Materials Project"}], "energy_above_that_mixture_meV_per_atom": -37}, "notes_on_the_results": {"notes": ["DFT reaches this structure both by itself and after a learned potential has taken the relaxation's first steps. No distortion of lower symmetry was looked for, except any that an order of spins or orbitals brings, so the crystal may be unstable against one.", "The crystal's relaxation moved far from the starting structure.", "Through its 8 F, Pb shares edges with 4 Pb, and corners with 2 Pb and 5 Re. Through its 6 F, Re shares corners with 10 Pb.", "The strongest bonds, judged by their lengths, form layers, and the shortest contact between those is F–F at 2.71 Å."]}, "run_times": {"relaxation_and_ground_state": ["The learned potential PET-MAD, first guess at the structure, which DFT may not use (11 atoms): 12 s on 4 vCPUs (Intel Xeon).", "r²SCAN+rVV10 single point, 22 runs (spin-polarised): from 4 s (11 atoms, 72 k-points, light settings) to 16 s (22 atoms, 80 k-points, light settings) on 16 vCPUs, summing to 2.6 min.", "r²SCAN+rVV10 single point (11 atoms, 72 k-points, light settings): 10 s on 4 vCPUs (Intel Xeon).", "r²SCAN+rVV10 relaxation, 7 runs (spin-polarised): from 6 s (11 atoms, 48 k-points, 2 steps) to 44 s (22 atoms, 144 k-points, 3 steps) on 16 vCPUs, summing to 1.8 min.", "r²SCAN+rVV10 single point with band energies, 3 runs (22 atoms, spin-polarised): from 9 s (3×3×3 k-mesh, bands at 12 k-points) to 37 s (144 k-points, bands at 100 k-points) on 16 vCPUs (Intel Xeon), summing to 70 s.", "r²SCAN+rVV10+SOC single point with band energies, 2 runs (22 atoms, 3×3×3 k-mesh): 20 s (with a search for the band edges over many further k-points) and 25 s (bands at 12 k-points) on 16 vCPUs.", "Together these used 1.7 vCPU-hours."]}}